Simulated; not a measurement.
{"formula": "MgZn4Te5", "space_group": "P3m1", "property": "orbital make-up of the electronic states", "method": {"name": "r²SCAN+rVV10, with Löwdin's projections of the states", "program": "our DFT code", "known_error": "In our tests on 61 crystals, our DFT code and VASP agreed within 0.05 eV on a centre and 1 point on a share nine times in ten, but another choice of orbitals often changes a share by 10 to 60% of itself, and typically moves a centre by 0.1 eV, or by 0.3 for an early metal's d and 0.7 for a metal's p."}, "notes": ["Our DFT code projects the states on free atoms' orbitals, made orthogonal by Löwdin's method, and our own script averages over energy, so counts and shares are approximate.", "A shell's centre is the mean energy of the middle 80% of its filled states, over all its element's atoms, and its marks are the means around their 10% and 90% points. Its count includes its share of the bonds, so a formally empty shell has one too.", "In our tests against measurement (in arXiv:1505.05245 and arXiv:2007.11150), r²SCAN put the d states of Zn and Cd 1.6 to 3.2 eV too high.", "Energies are from the valence-band top, and states are counted down to −17 eV. A shell may have gaps between its marks, so its centre is a mean and needn't be a level. Weight in a distant band can pull a mark far out, and the centre too.", "The shares of the highest filled and the lowest empty state are means over any states that are degenerate with them. Those within 0.3 eV can differ, since a flatter band nearby can outweigh that state.", "These states are calculated without spin–orbit coupling, which would split Te 5p.", "The remaining notes are on the crystal's structure and ground state.", "The gap in r²SCAN+rVV10 is typically 20 to 30% too narrow, by our tests.", "With spin–orbit coupling a gap in r²SCAN+rVV10 is usually too narrow, so it needn't be nearer the real one than the gap without."], "caution": "Some of these results are doubtful; see the notes after them.", "structure": {"cell": {"a": 4.33, "c": 35.871}, "sites": [["Mg", "1a", 0, 0, 0], ["Mg", "1a", 0, 0, 0.206], ["Zn", "1a", 0, 0, 0.4065], ["Zn", "1a", 0, 0, 0.6025], ["Zn", "1a", 0, 0, 0.7985], ["Zn", "1b", "1/3", "2/3", 0.1025], ["Zn", "1b", "1/3", "2/3", 0.3086], ["Zn", "1b", "1/3", "2/3", 0.5045], ["Zn", "1b", "1/3", "2/3", 0.7005], ["Zn", "1b", "1/3", "2/3", 0.8964], ["Te", "1a", 0, 0, 0.0778], ["Te", "1a", 0, 0, 0.2838], ["Te", "1a", 0, 0, 0.4801], ["Te", "1a", 0, 0, 0.6761], ["Te", "1a", 0, 0, 0.8721], ["Te", "1b", "1/3", "2/3", 0.1759], ["Te", "1b", "1/3", "2/3", 0.3821], ["Te", "1b", "1/3", "2/3", 0.5781], ["Te", "1b", "1/3", "2/3", 0.7741], ["Te", "1b", "1/3", "2/3", 0.9699]], "relaxed_in": "r²SCAN+rVV10", "starting_structure": "a calculated one from the Alexandria database"}, "values": {"filled_shells": {"Zn 3d": {"electrons_per_atom": 10.0, "centre_eV": -6.87, "lower_mark_eV": -7.0, "upper_mark_eV": -6.7}, "Te 5s": {"electrons_per_atom": 1.9, "centre_eV": -11.03, "lower_mark_eV": -11.5, "upper_mark_eV": -8.2}, "Te 5p": {"electrons_per_atom": 5.1, "centre_eV": -2.32, "lower_mark_eV": -4.9, "upper_mark_eV": -0.9}}, "shares_within_0.3_eV_of_the_valence_band_top_percent": {"Te 5p": 93, "Zn 3d": 4, "the rest": 3}, "shares_within_0.3_eV_of_the_conduction_band_bottom_percent": {"Te 5s": 17, "Te 5p": 17, "the rest": 66}, "shares_of_the_highest_filled_state_percent": {"Te 5p": 94, "Zn 3d": 4, "the rest": 2}, "shares_of_the_lowest_empty_state_percent": {"Te 5s": 27, "Te 5p": 5, "the rest": 68}}, "ground_state": {"method": "r²SCAN+rVV10", "program": "our DFT code", "energy_above_hull_meV_per_atom": 17, "magnetic_order": "none"}, "notes_on_the_results": {"notes": ["The rest of the states lies in shells that aren't named, such as most elements' outer s, or in no orbital, as between the atoms. At the conduction-band bottom it is so large that the named shells are a poor description. Most metals' empty p shells aren't projected on, so their neighbours' counts and shares take in part of that weight.", "The remaining notes are on the crystal's structure and ground state.", "The ground state's band edges weren't searched for again with spin–orbit coupling, so its gap with that may be too wide."]}, "run_times": {"this_property": ["Our DFT code, r²SCAN+rVV10 single point with density of states (20 atoms, 147 k-points, 675-point k-mesh for the density of states): 86 s on 16 vCPUs (AMD EPYC)."]}}